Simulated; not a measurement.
{"formula": "CrAl", "space_group": "P4/nmm", "property": "magnetocrystalline anisotropy and orbital moments", "method": {"name": "r²SCAN with spin–orbit coupling, in the projected form, by second variation, summed by tetrahedra", "program": "dft", "known_error": "On 20 ferromagnetic metals in our tests, given their measured structures and orders, it had the measured easy direction for 16 and the anisotropy constant within a factor of two for 10, but another order can reverse its sign. r²SCAN has no unique form for spins that can tilt. On 60 random magnets with small cells, in the DFT code but with smearing, older PAW data and coarser k-meshes, the spin–orbit part in its multicollinear form, which we trust less, differed from the projected form's by a median of 21%, and had the other sign for 6. In the projected form, second variation came within 10% of self-consistent runs for 56 of the 58 of those that had both."}, "notes": ["In the calculated order, spins are opposed in all of the Cr–Cr pairs at 2.52 Å and in none at 3.03 Å. The real crystal's pattern can be another.", "The anisotropy is for 0 K, and includes the dipolar energy. We haven't tested the orbital moments against measurements.", "The remaining notes are on the crystal's structure and ground state.", "r²SCAN puts the magnetic metals Cr, Fe and Co too low in energy beside many of their compounds, so one that has been made can seem unstable, most of all where that element is among its competing phases.", "r²SCAN can give a metal moments that are too large, or that the real one lacks, and can choose the wrong order."], "structure": {"origin_choice": 2, "cell": {"a": 3.034, "c": 5.914}, "sites": [["Cr", "2c", 0.25, 0.25, 0.1121], ["Al", "2c", 0.25, 0.25, 0.6392]], "relaxed_in": "r²SCAN", "starting_structure": "a calculated one from the Alexandria database"}, "values": {"anisotropy_constant_MJ_per_m3": 0.28, "anisotropy_energy_meV_per_magnetic_atom": 0.047, "easy_axis": "c", "direction_is_clear_of_the_k_point_error": true, "orbital_moments_μB": {"spins along c": {"Cr": -0.005}, "spins along a": {"Cr": -0.003}}}, "ground_state": {"method": "r²SCAN", "program": "dft", "energy_above_hull_meV_per_atom": 138, "magnetic_order": "antiferromagnetic"}, "notes_on_the_results": {"notes": ["Spin–orbit coupling is added to the collinear state by second variation. In r²SCAN the spin moments within atomic spheres are Cr ±2.15, Al ±0.05 μB.", "The easy axis is c. Spins at right angles to it, along a, cost 0.047 meV per magnetic atom more, so K = 0.276 MJ/m³, to within about 0.032 from the k-points and how they are summed.", "In meV per magnetic atom, the energy along a less that along c is made of +0.069 from spin–orbit coupling in second variation with smearing, +0.000 from removing the smearing and −0.023 from the dipolar fields between the atoms (without a sample's shape). Half the change in each element's spin–orbit energy is Cr +0.071, Al −0.002. That splits what two elements cause together equally between them, and would add up to the first part if second order were exact.", "Orbital moments are means over a site's atoms, projected on orthogonalised (Löwdin) atomic orbitals, in second variation, and positive where parallel to the atom's spin.", "The dipolar part is summed over the spin density of the run without spin–orbit coupling. It leaves out each atom's field on itself, taking an atom to be all the points that lie nearest to it. With touching spheres as the atoms, it would be −0.021 meV per magnetic atom, in place of −0.023.", "In its projected form, r²SCAN sees the spin density only along the direction that is being tested, so a tilt of the spins away from that direction has no exchange field.", "The finest k-mesh has 23,328 points. The directions' energies are summed on it by tetrahedra, which have no smearing but converge more slowly with the k-mesh. The density, the spin and orbital moments and the elements' shares have a Gaussian smearing of 0.1 eV. The PAW data and the cutoff, of 528 eV, are the defaults of the DFT code.", "The remaining notes are on the crystal's structure and ground state.", "The crystal lies 138 meV per atom above another structure of this formula, one built by analogy with a form of MnAl, in space group Pm-3m."]}, "run_times": {"this_property": ["r²SCAN single point (4 atoms, 864 k-points, spin-polarised): 11 s on 4 vCPUs (Intel Xeon).", "NumPy and SciPy, dipolar sum over the spin density: 2 s on 4 vCPUs (Intel Xeon).", "r²SCAN single point with force-theorem magnetic anisotropy, continued from the converged state, 2 runs (4 atoms, 864 k-points, spin-polarised): 73 s (6,912-point k-mesh for the non-self-consistent bands) and 2.5 min (23,328-point k-mesh for the non-self-consistent bands) on 4 vCPUs (Intel Xeon).", "Together these used 16 vCPU-minutes."]}}